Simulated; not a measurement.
{"formula": "Ag3Zn2Al6", "space_group": "R-3m", "property": "plasma frequency and Fermi velocity", "method": {"name": "r²SCAN", "program": "The DFT code and BoltzTraP2 26.3.1", "known_error": "In our tests on 28 metals, its plasma frequencies missed the measured ones by 13% in the median and were mostly too high, most of all in the magnets Fe and FeSn, at 1.7 and 2.6 times the measured."}, "notes": ["BoltzTraP2 interpolated the bands from 6302 irreducible k-points. The sums over the Fermi surface are at 300 K, without spin–orbit coupling. The plasma frequency is Drude's, unscreened. All electrons are taken to have one mean free path λ, which isn't calculated. Correlations that make electrons heavier are left out."], "structure": {"cell": {"a": 2.896, "c": 72.821}, "sites": [["Ag", "3a", 0, 0, 0], ["Ag", "6c", 0, 0, 0.2719], ["Zn", "6c", 0, 0, 0.455], ["Al", "6c", 0, 0, 0.0921], ["Al", "6c", 0, 0, 0.182], ["Al", "6c", 0, 0, 0.3641]], "relaxed_in": "r²SCAN", "starting_structure": "a calculated one from the Alexandria database"}, "values": {"plasma_frequency_eV": 7.14, "rms_fermi_velocity_1e5_m_per_s": 10.2, "resistivity_times_mean_free_path_1e-16_ohm_m2": 10.5, "lowest_plasma_frequency_eV": 5.68, "highest_plasma_frequency_eV": 7.77, "resistivity_times_mean_free_path_along_best_axis_1e-16_ohm_m2": 9.01, "resistivity_times_mean_free_path_along_worst_axis_1e-16_ohm_m2": 15.6}, "ground_state": {"method": "r²SCAN", "program": "dft", "energy_above_hull_meV_per_atom": 35, "magnetic_order": "none"}, "notes_on_the_results": {"notes": ["The plasma frequency is 7.77 eV in the ab plane and 5.68 along c, with a root mean square of 7.14. On their own k-mesh, these sums have 0.30 states per eV and atom at the Fermi level.", "The resistivity times λ is 9.01 × 10⁻¹⁶ Ω m² in the ab plane and 15.6 along c, with a harmonic mean of 10.5."]}, "run_times": {"this_property": ["r²SCAN single point with band energies (11 atoms, 361 k-points, bands at 60 k-points): 16 s on 4 vCPUs (AMD EPYC).", "r²SCAN single point with band energies, 17 runs (11 atoms, 361 k-points): from 8 s (bands at 130 k-points) to 38 s (bands at 1,050 k-points) on 16 vCPUs, summing to 6.7 min.", "BoltzTraP2, band interpolation and Boltzmann transport, 5 runs (11 atoms, 8 bands): from 7 s (60 irreducible k-points) to 50 s (2,312 irreducible k-points) on 4 vCPUs (AMD EPYC), summing to 98 s.", "BoltzTraP2, band interpolation and Boltzmann transport (11 atoms, 8 bands, 6,302 irreducible k-points): 2.6 min on 32 vCPUs (AMD EPYC).", "Together these used 3.3 vCPU-hours."]}}